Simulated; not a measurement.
{"formula": "Yb2CdS4", "space_group": "Fd-3m", "property": "relaxed structure and ground state", "method": {"name": "optB88-vdW", "program": "VASP 6.6.1", "in_general": "The crystal is relaxed with density functional theory in VASP, a plane-wave PAW code, using optB88-vdW, a nonlocal van der Waals functional, with spin. DFT starts from a learned potential's guess (PET-MAD or PET-OMat) where that lies near the starting structure, and from the starting structure too where the guess goes far. A few collinear magnetic orders are tried wherever a moment survives, and the relaxation keeps the starting symmetry unless such an order lowers it. All this is at 0 K, for perfectly ordered crystals, without zero-point energy, spin–orbit coupling or a Hubbard U. VASP gives the energies, forces and stresses, and our own optimiser moves the atoms and the cell, with the stress corrected for the finite cutoff.", "caveats": ["The ground state's runs didn't search the filling of the open d or f shell, so a state of lower energy, perhaps with a gap, may have been missed."]}, "notes": ["Yb's 4f electrons are in the valence. Functionals often place such levels poorly, and we haven't tested optB88-vdW on them."], "structure": {"origin_choice": 2, "cell": {"a": 11.173}, "sites": [["Yb", "16c", 0, 0, 0], ["Cd", "8b", 0.375, 0.375, 0.375], ["S", "32e", 0.2427, 0.2427, 0.2427]], "relaxed_in": "optB88-vdW", "starting_structure": "a calculated one from the Materials Project", "before_relaxation": {"space_group": "Fd-3m", "origin_choice": 2, "cell": {"a": 11.348}, "sites": [["Yb", "16c", 0, 0, 0], ["Cd", "8b", 0.375, 0.375, 0.375], ["S", "32e", 0.2451, 0.2451, 0.2451]]}}, "values": {"volume_Å3_per_atom": 24.9, "density_g_per_cm3": 5.59, "formation_energy_eV_per_atom": -1.481, "band_gap_eV": 0.0, "magnetic_order": "antiferromagnetic", "net_spin_moment_μB_per_formula_unit": 0.0, "largest_atomic_spin_moment_μB": 0.46}, "notes_on_the_results": {"notes": ["Relaxed Yb₂CdS₄: space group Fd-3m, 14 atoms in the primitive cell, 24.90 Å³ per atom, 5.59 g/cm³", "Neighbours: Yb has 6 S at 2.71 Å [YbS₆ octahedron, angles 87 to 93°]. Cd has 4 S at 2.56 Å [CdS₄ tetrahedron]. S has 1 Cd at 2.56 Å and 3 Yb at 2.71 Å. The shortest Yb–Yb distance is 3.95 Å.", "Formation energy: −1.481 eV per atom, from fcc Yb (space group Fm-3m), hcp Cd (space group P6_3/mmc) and orthorhombic S₈ (space group Fddd).", "Magnetism: undecided, since the lowest states are too close to rank with confidence. One has a net moment of 1.2 μB per formula unit, and the results here are for another, which is antiferromagnetic, with no net moment. Spins are opposed in 1/3 of the Yb–Yb pairs at 3.95 Å. The spins form (100) layers 2.8 Å apart, two up and two down. The moments within atomic spheres, whose radii are about 0.4 of each atom's shortest bond and so grow with it, are Yb ±0.46; S ±0.06 and ±0.03 μB. DFT often gives a metal weak moments that the real one lacks, so these may not be real.", "This is the lowest state found from 14 collinear starts. On the structure relaxed from parallel spins, rougher runs with fewer k-points give the states these energies in meV per Yb, by the share of Yb–Yb pairs that are opposed: parallel, 0; this order (1/3 at 3.95 Å and 2/3 at 6.84 Å), +0.2; half at 3.95 Å and half at 6.84 Å, +5.0; 2/3 at 3.95 Å and 1/3 at 6.84 Å, +6.4. With the full k-points, and relaxed only where that promised a gain, this state lies 3.1 meV per Yb below parallel spins. Relaxing this order promised next to no gain, so its structure is the one to which the parallel start relaxed. The list leaves out further states, from +6.9 up.", "Band gap (optB88-vdW): none, so it is a metal. The density of states at the Fermi level, averaged over about 0.1 eV, is 1.37 per eV per atom."]}, "run_times": {"this_calculation": ["VASP, optB88-vdW single point, 16 runs (14 atoms): from 1.8 min (16 k-points, spin-polarised, light settings) to 58 min (4×4×4 k-mesh, spin-polarised, light settings) on 16 vCPUs, summing to 2.0 h.", "VASP, optB88-vdW single point, 3 runs (28 atoms, spin-polarised): from 15 min (32 k-points, light settings) to 30 min (64 k-points) on 32 vCPUs (AMD EPYC), summing to 60 min.", "The learned potential PET-OMat, finite-difference Hessian to precondition DFT's relaxation (14 atoms): 9 s on 4 vCPUs (AMD EPYC).", "VASP, optB88-vdW relaxation (14 atoms, 4×4×4 k-mesh, spin-polarised, 5 steps): 19 min on 16 vCPUs (AMD EPYC).", "VASP, optB88-vdW single point with band energies (28 atoms, 64 k-points, bands at 42 k-points, spin-polarised): 55 min on 32 vCPUs (Intel Xeon).", "Together these used 98 vCPU-hours."]}}